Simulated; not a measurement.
{"material": "amorphous Si₇₅Al₁₃Y₁₂ oxynitride with 37% N", "family": "silicate glasses and oxynitrides", "design": {"base": "Si", "second": "Al", "second_percent": 13, "third": "Y", "third_percent": 12, "fourth": null, "fourth_percent": 0, "nitrogen": 37}, "nominal_atomic_percent": {"Al": 5.03, "N": 22.67, "O": 38.6, "Si": 29.04, "Y": 4.65}, "method": "One cell of this glass, which learned potentials quenched from the melt and DFT then relaxed. One cell's values scatter about the glass's. Springs kept the hot anions from pairing. So fast a quench leaves more disorder than a real glass has, and the composition may really crystallise or unmix. VASP then calculated the cells in r²SCAN+rVV10 at one k-point, without spin. A cell counts as relaxed if no force is over 0.15 eV/Å. A learned potential proposes how the ions follow a strain or a field, and directions in which it slides are pinned. That can leave one cell's modulus a fifth too high. The moduli are Voigt's averages, an upper bound. Neighbours are counted within 1.32 times the cation's usual distance to its three nearest anions, and their means are over the cations. The mean bond length averages each kind of bond's median. The formation energy is from the elements' crystals and molecules, whose runs had their own cutoff and k-meshes, with no correction. The electrons' responses are plain r²SCAN's. The spectrum is of independent electrons on a finer mesh, with the empty bands raised by HSE06's shift. Tauc's line is fitted where α is 30,000 to 200,000 per cm, and no gap is given where it ends well below the cells' lowest transitions. The index is at 633 nm, from ε∞ in a finite field, with that spectrum's dispersion.", "check_against_measurements": {"summary": "Against measurements on dense films and bulk glasses of oxides and oxynitrides, this method's mean error, and its root-mean-square error in a change, were: density 1% low and 5% (45 cases); Young's modulus 18% low and 21% (29 cases); index 1% high and 3% (34 cases); dielectric constant κ 3% low and 37% (76 cases); Tauc gap 13% low and 23% (31 cases, and 1 with no value). Over amorphous materials of all sorts, they were 1% high and 2% for 50 bond lengths, and 1% high and 13% for 53 coordination numbers. No formation energy or thermal conductivity was compared.", "properties": {"density": {"bar": "met", "least_change_taken_as_resolved": "12%"}, "Young's modulus": {"bar": "missed, with an error in a change of 21% (23% among films), against a bar of 11% and 64% for predicting no change", "least_change_taken_as_resolved": "26%"}, "refractive index": {"bar": "missed, with an error in a change of 4.1% among films, against a bar of 3.5% and 19% for predicting no change", "least_change_taken_as_resolved": "7%"}, "dielectric constant κ": {"bar": "missed, with an error in a change of 37% (45% among films), against a bar of 15% and 90% for predicting no change", "least_change_taken_as_resolved": "45%"}, "Tauc gap": {"bar": "missed, with an error in a change of 23%, against a bar of 9% and 39% for predicting no change", "least_change_taken_as_resolved": "26%"}, "mean bond length": {"bar": "missed, with an error in a change of 2.7% among films, against a bar of 2% and 22% for predicting no change", "least_change_taken_as_resolved": "4%"}, "mean coordination number": {"bar": "missed, with an error in a change of 13% (15% among films), against a bar of 10% and 69% for predicting no change", "least_change_taken_as_resolved": "17%"}}}, "atoms_in_the_cell": {"Al": 5, "N": 24, "O": 39, "Si": 30, "Y": 5}, "density_g_per_cm3": 3.127, "youngs_modulus_gpa": 123.567, "mean_coordination": 4.35, "mean_bond_length_angstrom": 1.833, "formation_energy_ev_per_atom": -2.285, "bulk_modulus_gpa": 96.759, "shear_modulus_gpa": 48.0, "failures": [], "structure_from_the_learned_potential": {"cubic_cell_side_angstrom": 10.824, "positions_angstrom": {"Al": [[8.542, 7.977, 8.296], [3.799, 7.885, 6.457], [0.626, 3.725, 6.315], [0.452, 1.992, 0.891], [5.048, 6.296, 4.363]], "N": [[1.227, 8.087, 0.444], [7.155, 4.415, 7.345], [5.508, 5.143, 2.732], [7.124, 3.575, 10.043], [9.608, 3.491, 6.083], [5.471, 7.632, 3.052], [5.308, 5.465, 9.302], [4.068, 10.04, 4.317], [1.603, 2.452, 7.289], [1.211, 10.63, 4.646], [5.343, 1.12, 6.074], [5.193, 2.73, 8.348], [7.311, 4.015, 4.602], [2.698, 4.477, 9.075], [9.788, 10.553, 10.689], [5.607, 0.27, 8.697], [3.504, 6.034, 0.626], [2.2, 8.427, 3.062], [6.504, 9.935, 4.371], [10.769, 6.786, 2.618], [1.295, 4.019, 4.674], [5.106, 9.152, 6.799], [7.223, 3.039, 1.901], [2.99, 1.61, 9.566]], "O": [[2.38, 8.917, 6.057], [8.831, 7.597, 6.65], [7.496, 9.337, 8.284], [8.123, 10.261, 2.233], [1.164, 3.244, 1.829], [7.928, 6.121, 2.286], [5.365, 8.253, 9.374], [6.436, 6.423, 5.455], [9.484, 4.024, 0.596], [9.478, 5.843, 4.802], [10.157, 10.457, 7.788], [9.722, 1.717, 1.621], [3.555, 6.912, 4.952], [2.695, 2.039, 3.565], [2.953, 4.663, 2.939], [3.567, 10.164, 10.684], [1.682, 7.09, 8.889], [10.689, 5.737, 10.024], [7.741, 1.858, 7.463], [1.282, 10.319, 9.248], [3.595, 6.525, 7.478], [5.139, 2.519, 3.41], [9.488, 3.739, 8.651], [4.895, 4.509, 5.51], [9.266, 10.442, 4.588], [8.491, 8.093, 3.797], [5.019, 9.934, 1.878], [1.677, 0.727, 0.891], [4.551, 3.821, 0.615], [5.363, 1.596, 0.237], [10.62, 9.543, 2.476], [9.506, 3.751, 3.215], [8.979, 8.182, 1.097], [6.126, 6.998, 0.575], [10.183, 8.257, 9.204], [7.683, 6.788, 9.218], [1.179, 5.384, 6.905], [0.637, 2.972, 10.036], [10.69, 8.253, 4.932]], "Si": [[2.461, 9.451, 4.451], [3.922, 5.023, 10.163], [6.467, 4.859, 5.867], [0.862, 8.108, 2.061], [10.423, 9.985, 9.299], [5.289, 10.342, 5.577], [6.193, 6.866, 9.758], [6.219, 4.089, 8.762], [8.02, 9.8, 3.779], [9.181, 7.136, 2.328], [2.02, 2.886, 8.88], [6.137, 1.476, 7.526], [6.364, 6.554, 2.102], [6.304, 2.973, 0.453], [4.717, 1.475, 9.484], [5.894, 9.44, 8.313], [0.527, 7.243, 9.996], [8.955, 3.108, 1.833], [6.339, 3.592, 3.258], [9.28, 7.398, 5.182], [2.271, 5.845, 8.022], [4.04, 4.957, 1.793], [9.336, 9.799, 1.226], [10.704, 9.796, 4.186], [2.308, 0.202, 10.307], [1.843, 3.398, 3.252], [10.205, 4.19, 10.008], [5.298, 9.286, 3.317], [8.522, 3.32, 7.387], [9.016, 4.218, 4.671]], "Y": [[3.811, 2.665, 5.417], [3.663, 8.273, 0.891], [3.958, 1.006, 2.082], [1.453, 6.264, 4.478], [1.19, 0.134, 6.935]]}}, "structure_relaxed_by_dft": {"cubic_cell_side_angstrom": 10.815, "positions_angstrom": {"Al": [[8.538, 7.967, 8.289], [3.786, 7.88, 6.461], [0.627, 3.723, 6.308], [0.462, 1.983, 0.89], [5.031, 6.27, 4.374]], "N": [[1.231, 8.102, 0.428], [7.15, 4.408, 7.346], [5.513, 5.131, 2.732], [7.127, 3.567, 10.039], [9.601, 3.482, 6.079], [5.443, 7.616, 3.046], [5.305, 5.455, 9.315], [4.062, 10.036, 4.32], [1.597, 2.449, 7.283], [1.21, 10.63, 4.628], [5.369, 1.116, 6.066], [5.186, 2.72, 8.342], [7.312, 4.013, 4.603], [2.69, 4.478, 9.075], [9.766, 10.565, 10.675], [5.602, 0.264, 8.695], [3.494, 6.02, 0.641], [2.201, 8.433, 3.049], [6.494, 9.913, 4.366], [10.763, 6.79, 2.6], [1.25, 4.036, 4.651], [5.099, 9.14, 6.802], [7.226, 3.022, 1.905], [2.982, 1.615, 9.568]], "O": [[2.371, 8.911, 6.058], [8.832, 7.594, 6.646], [7.484, 9.321, 8.284], [8.101, 10.258, 2.226], [1.202, 3.235, 1.811], [7.92, 6.116, 2.283], [5.35, 8.24, 9.383], [6.44, 6.429, 5.447], [9.484, 4.02, 0.6], [9.484, 5.84, 4.8], [10.128, 10.453, 7.768], [9.734, 1.71, 1.642], [3.544, 6.911, 4.954], [2.689, 2.034, 3.593], [2.97, 4.643, 2.961], [3.573, 10.15, 10.625], [1.675, 7.097, 8.861], [10.684, 5.742, 10.012], [7.745, 1.856, 7.48], [1.261, 10.33, 9.234], [3.611, 6.517, 7.486], [5.14, 2.512, 3.409], [9.489, 3.742, 8.646], [4.896, 4.523, 5.485], [9.251, 10.447, 4.581], [8.483, 8.088, 3.788], [5.0, 9.928, 1.875], [1.682, 0.711, 0.896], [4.544, 3.805, 0.625], [5.359, 1.584, 0.244], [10.603, 9.543, 2.462], [9.504, 3.758, 3.21], [8.957, 8.182, 1.085], [6.126, 7.003, 0.58], [10.169, 8.26, 9.193], [7.683, 6.779, 9.213], [1.185, 5.373, 6.899], [0.638, 2.962, 10.031], [10.676, 8.261, 4.923]], "Si": [[2.453, 9.445, 4.446], [3.912, 5.015, 10.168], [6.475, 4.864, 5.868], [0.871, 8.108, 2.046], [10.397, 9.992, 9.287], [5.287, 10.328, 5.578], [6.192, 6.852, 9.757], [6.21, 4.082, 8.763], [8.008, 9.799, 3.774], [9.178, 7.124, 2.302], [2.016, 2.883, 8.873], [6.143, 1.469, 7.53], [6.354, 6.549, 2.107], [6.315, 2.951, 0.453], [4.703, 1.46, 9.481], [5.882, 9.425, 8.314], [0.53, 7.251, 9.979], [8.956, 3.1, 1.837], [6.343, 3.587, 3.26], [9.27, 7.396, 5.172], [2.274, 5.84, 8.016], [4.04, 4.948, 1.804], [9.317, 9.802, 1.218], [10.691, 9.804, 4.173], [2.301, 0.2, 10.291], [1.838, 3.394, 3.258], [10.203, 4.192, 10.004], [5.282, 9.271, 3.314], [8.523, 3.318, 7.385], [9.02, 4.215, 4.669]], "Y": [[3.837, 2.656, 5.423], [3.692, 8.272, 0.85], [3.944, 1.012, 2.095], [1.44, 6.269, 4.473], [1.163, 0.135, 6.914]]}}, "run_times": ["melt and quench on the learned potential PET-MAD-S 1.6 (with VASP's single points, to correct its pressure), 6 runs (98 to 103 atoms): 6,643 to 6,990 s each on 4 vCPUs (AMD EPYC).", "r²SCAN+rVV10 relaxation in VASP, 6 runs (98 to 103 atoms): 329 to 1,025 s each on 16 vCPUs (AMD EPYC, Intel Xeon).", "r²SCAN response to a field in VASP, 4 runs (98 to 101 atoms): 1,239 to 1,815 s each on 16 vCPUs (AMD EPYC).", "r²SCAN+rVV10 force constants in VASP, 4 runs (98 to 101 atoms): 374 to 586 s each on 16 vCPUs (AMD EPYC, Intel Xeon).", "r²SCAN+rVV10 elastic constants in VASP, 6 runs (98 to 103 atoms): 497 to 1,082 s each on 16 vCPUs (AMD EPYC, Intel Xeon).", "HSE06 levels in VASP, 4 runs (98 to 101 atoms): 97 to 297 s each on 16 vCPUs (AMD EPYC, Intel Xeon).", "r²SCAN optical spectrum in VASP, 4 runs (98 to 101 atoms): 506 to 737 s each on 16 vCPUs (AMD EPYC)."]}